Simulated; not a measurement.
{"formula": "Mg2Co6C", "space_group": "Fm-3m", "property": "relaxed structure and formation energy", "method": {"name": "r²SCAN", "program": "dft", "known_error": "On magnetic metals in our tests, it missed measured formation enthalpies by 0.08 eV per atom and volumes by 2% on average. Its competing phases and elements may have used any of our builds. Put on one zero, their energies agreed within 0.13 meV per atom in nine of ten, but about one magnetic run in fifty ended in another state."}, "notes": ["A learned potential took the relaxation's first steps, and DFT finished it. No distortion of lower symmetry was looked for, except any that an order of spins or orbitals brings, so the crystal may be unstable against one.", "The hull is built from a list of measured and predicted phases of these elements, in the same method. Most of those were relaxed by a learned potential and then loosely by DFT, which in a few left the potential's cell as it was.", "In our tests the cohesive energies of 22 transition metals missed by 0.4 eV per atom on average, and a compound carries its elements' errors in proportion.", "The states at the Fermi level are averaged over about 0.1 eV.", "Our list of phases has no other structure of this formula, so none was compared.", "r²SCAN puts the magnetic metals Cr, Fe and Co too low in energy beside many of their compounds, so one that has been made can seem unstable, most of all where that element is among its competing phases. In our tests, the formation energies of CoSb, Co₂P, Zr₂Co, HfCo₂, FeGe, FeSi and Cr₃Si lay about 0.1 to 0.2 eV per atom above measured ones, but those of Pt's alloys with Cr or Fe (CrPt₃, FePt, FePt₃ and Fe₃Pt) lay about as far below.", "r²SCAN can give a metal moments that are too large, or that the real one lacks, and can choose the wrong order."], "values": {"formation_energy_eV_per_atom": 0.16, "energy_above_hull_meV_per_atom": 160, "cohesive_energy_eV_per_atom": 4.22, "band_gap_eV": 0.0, "states_at_fermi_level_per_eV_per_atom": 0.57, "unenhanced_sommerfeld_coefficient_mJ_per_K2_per_mol_of_atoms": 1.35, "density_g_per_cm3": 6.79, "volume_Å3_per_atom": 11.26, "magnetic_order": "ferromagnetic", "kind_of_order_is_decided_in_this_method": true, "net_moment_μB_per_formula_unit": 7.14, "dimensions_of_bonding": 3, "is_polar": false, "nearest_neighbours_Å": {"Co–C": 1.91, "Mg–Co": 2.62}, "neighbours": {"Mg": "12 Co at 2.62 Å [cuboctahedron]", "Co": "1 C at 1.91 Å, 8 Co (4 at 2.54 and 4 at 2.70 Å) and 4 Mg at 2.62 Å", "C": "6 Co at 1.91 Å [CCo₆ octahedron]"}, "shortest_distances_of_other_pairs_Å": {"Mg–Mg": 3.7}, "lowest_mixture_of_other_formulas": [{"formula": "Co", "share_of_atoms": 0.667}, {"formula": "Mg", "share_of_atoms": 0.222}, {"formula": "C", "share_of_atoms": 0.111}], "energy_above_that_mixture_meV_per_atom": 160}, "structure": {"cell": {"a": 7.4}, "sites": [["Mg", "8c", 0.25, 0.25, 0.25], ["Co", "24e", 0.2577, 0, 0], ["C", "4a", 0, 0, 0]], "relaxed_in": "r²SCAN", "before_relaxation": {"source": "a calculated one from the Alexandria database", "space_group": "Fm-3m", "cell": {"a": 7.405}, "sites": [["Mg", "8c", 0.25, 0.25, 0.25], ["Co", "24e", 0.2597, 0, 0], ["C", "4a", 0, 0, 0]]}}, "notes_on_the_results": {"notes": ["The formation energy is relative to hcp Mg, ferromagnetic fcc Co (lower in r²SCAN than its usual form) and graphite."]}, "run_times": {"relaxation_and_ground_state": ["The learned potential PET-OMat, first guess at the structure, which DFT may not use (9 atoms): 8 s on 4 vCPUs (AMD EPYC).", "r²SCAN single point, 9 runs (9 atoms): from 6 s (7×7×7 k-mesh, light settings) to 32 s (10×10×10 k-mesh, spin-polarised) on 4 vCPUs, summing to 1.9 min.", "r²SCAN single point, 7 runs (18 atoms, spin-polarised): from 7 s (216 k-points, light settings) to 16 s (490 k-points) on 16 vCPUs (AMD EPYC), summing to 77 s.", "r²SCAN relaxation (9 atoms, 7×7×7 k-mesh, spin-polarised, 6 steps): 13 s on 4 vCPUs (AMD EPYC).", "r²SCAN relaxation, 3 runs (spin-polarised): from 9 s (9 atoms, 7×7×7 k-mesh, 6 steps) to 20 s (18 atoms, 245 k-points, 6 steps) on 16 vCPUs (AMD EPYC), summing to 47 s.", "r²SCAN single point with band energies (9 atoms, 1,024 k-points, bands at 83 k-points, spin-polarised): 11 s on 16 vCPUs (AMD EPYC).", "Together these used 45 vCPU-minutes."]}}